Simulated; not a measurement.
{"subject": "SiGe with Tl on 3.12% of the Ge sites (7.3×10²⁰ cm⁻³)", "series": ["Dopants on 3.12% of the Ge sites of SiGe (7.3×10²⁰ cm⁻³)", "Tl on Ge in SiGe"], "host": {"name": "SiGe", "space_group": "F-43m", "conventional_vectors_ang": {"a": [5.547, 0.0, 0.0], "b": [0.0, 5.547, 0.0], "c": [0.0, 0.0, 5.547]}, "about": "Its lattice was relaxed beforehand in our DFT code, with r²SCAN. It's an ordered model of an alloy whose real crystals are usually disordered.", "conduction_edge_at": "0.83 of the way from Γ to X", "valence_edge_at": "Γ"}, "cell": {"about": "One neutral dopant in a periodic cell with the undoped lattice, so the dopants form an ordered array, all of them substitutional, with no pairs, clusters or compensating defects. It doesn't show whether so much can be dissolved, or how much of it would be active in a real sample. In particular, one neutral dopant can't form a negative DX centre by taking another's electron.", "formula": "Ge31Si32Tl", "nearest_dopants_apart_ang": 11.1, "vectors_ang": [[11.094, 0.0, 0.0], [0.0, 11.094, 0.0], [0.0, 0.0, 11.094]]}, "structure": {"method": "r²SCAN in VASP 6.6.1 (our patched build), on a k-mesh of 3×3×3, through Γ, with our own optimiser. PBEsol first relaxed 6 starts with no symmetry in a cell of 64 atoms: the dopant on its site, with its neighbours moved out or in, with a bond broken in either of two ways, and shaken. r²SCAN then relaxed the lowest few there, each with the symmetry that it nearly had, and the best once more with no symmetry and a bond stretched. A form with less symmetry is taken only if it's lower by about 0.03 eV. In r²SCAN, a dopant whose valence differs from the replaced atom's began with a moment, and unless one is given lost it, or was lower without it. A hybrid's own relaxation, which wasn't run, might trap a carrier that this leaves free.", "site": "Ge site, beside 4 Si", "point_group": "-43m", "keeps_the_site's_symmetry": true, "dopant's_move_ang": 0.0, "bonds_ang": ["Si 2.528", "Si 2.528", "Si 2.528", "Si 2.528"], "the_replaced_atom's_bonds_ang": ["Si 2.402", "Si 2.402", "Si 2.402", "Si 2.402"], "atoms_near_the_dopant_ang": ["Tl 0.000 0.000 0.000", "Si -1.459 -1.459 1.459", "Si -1.459 1.459 -1.459", "Si 1.459 -1.459 -1.459", "Si 1.459 1.459 1.459", "Ge 0.011 2.794 2.794", "Ge -0.011 2.794 -2.794", "Ge -0.011 -2.794 2.794", "Ge 0.011 -2.794 -2.794", "Ge 2.794 0.011 2.794", "Ge 2.794 -0.011 -2.794", "Ge 2.794 2.794 0.011", "Ge 2.794 -2.794 -0.011", "Ge -2.794 -0.011 2.794", "Ge -2.794 0.011 -2.794", "Ge -2.794 2.794 -0.011", "Ge -2.794 -2.794 0.011"]}, "lattice_strain": {"method": "r²SCAN in VASP 6.6.1 (our patched build): the doped cell's stress, less the undoped cell's and corrected for the plane waves' cutoff and the forces left on its atoms, over the host's stiffness. This is the strain that would free the cell, to first order, averaged over the dopant's orientations. It includes the free carriers' own effect. The bands below are at the undoped lattice, and the gap's further change is the undoped host's under this strain, in r²SCAN.", "known_error": "Against measured lattices, for 17 dopants in Si, Ge, diamond, GaAs, GaSb and two oxides, the median error in the strain over the dopants' density was 0.25 Å³, or 9%, with every sign right, which passed our check. In those oxides, Nb's in SrTiO₃ was 1% too large, and Sn's in In₂O₃ 37% too small. It has no layered host.", "mean_linear_strain_percent": 0.282, "linear_strain_over_the_dopants'_density_ang3": 3.85, "gap's_further_change_eV": 0.013}, "bands": {"method": "Each method is a self-consistent run in VASP 6.6.1 (our patched build) on the structure above, with a Gaussian smearing of 0.08 eV and no spin–orbit coupling. Our own script unfolds its orbitals by projecting them on the host's Bloch states. A doped cell's band edge is where most of the weight of the host's edge state has gone, so the dopant's own states may lie in the gap beyond it. Where the dopant splits degenerate states, an edge or valley is the mean of those that fold onto one k-point of the cell. Changes are from the same cell with no dopant, and an edge's own shift is against the mean potential at the cores of the host's atoms beyond the dopant's neighbours. A share on an atom is that of the weight within all the atoms' spheres. Carriers count as free where over half of their orbital (or 35%, if that gives a whole number of them) lies on the host's few states nearest the edge, or nearly all on its nearest dozen, and the edge itself holds some. Two filled orbitals that share one such state evenly count as one. The plane waves reach 330 eV, with the PAW files Ge_GW, Si_GW and Tl_d_GW. The undoped host's Fermi surface for that many carriers comes from fine k-meshes of its primitive cell, in the same method, at 0 K, and gives the rigid bands' values. The unfolded band's shift and slope at 4 pairs of k-points then give the values with the dopant, and those with the same carriers in a uniform background in its place. Those points lie away from the array's Bragg planes, on HSE06's surface for the nearest of 0.5, 1, 2 or 3 carriers in the cell. An ordered array also slows an orbital just by mixing in the host's states that it folds nearby, as a random alloy wouldn't. So the slope is divided by that which the same mixture of up to 14 of the nearest would have in the rigid bands. The Fermi level and the edges keep the array's repulsion between those states, except among nearly level ones, whose mean is taken. The optical mass is ne²/ε₀ωp², with ωp unscreened, so a measured plasma edge lies lower by about √ε∞. It has no enhancement by phonons. None of these functionals has the carriers' dynamical screening, which narrows a real doped crystal's gap, and only the hybrid has part of their exchange. The array folds host states near the valence edge onto each other, and the dopant's self-consistent potential mixes them. The scattering potential is the root-mean-square matrix element between those that first become nearly level, about 0.34 eV from the edge and 0.57 Å⁻¹ apart, times the cell's volume. Where a second band is nearly level at the same wavevector, the mean includes the element with it too, which may be zero by symmetry. In the Born approximation the rate of scattering between them goes as its square. It isn't a mobility, and says nothing of scattering between other states. It's left out where the dopant mixes them strongly with further levels.", "known_error": "The masses missed our check against measured plasma energies: for 10 pairs of host and dopant, HSE06's median error was 32%, and the meta-GGAs' 19 to 34%. In HSE06, Mo in In₂O₃ got no mass, and counts as a miss. P in Ge was within 1%, Sn in In₂O₃ about 10% too light, C in GaAs 45% too heavy, and Nb in SrTiO₃ 65% too light. Two labs' masses for Al in ZnO themselves differ by a factor of 1.8. The rise of the absorption edge, or of the Fermi level over the valence edge, missed our check: for 10 donors in oxides and GaN, HSE06's was always above the measured one, by a median of 0.24 eV, or 82%, and the meta-GGAs' by 0.23 to 0.29 eV. It had the right order in 39 of the 41 pairs of one lab's samples that differ by over 0.05 eV. The gap's narrowing by carriers missed our check: for Si in β-Ga₂O₃ and Zn in GaAs, HSE06 gave only about 12% of that inferred from measurements, and the meta-GGAs about 5%. In our tests on F in ZnO and Al in Si, a cutoff of 620 eV with finer grids moved the meta-GGAs' change of gap, Fermi level and mass by at most 1%. For Al in 54 atoms of Si, a finer k-mesh moved HSE06's by 3%, 1% and under 1%. The array's shape matters. For 147 dopants in two shapes of cell, scaled to one concentration, r²SCAN's change of gap differed by a median of 0.012 eV (28% of it), and for one in ten by over 0.04 eV, or more than its own size. Between two shapes of cell, for 120 donors and acceptors in r²SCAN, the dopant's effect on the Fermi level differed by a median of 0.006 eV (2% of its depth), and for one in ten by over 0.04 eV (9%). Its effect on the mass differed by under 4% of the mass for nine in ten.", "HSE06, a screened hybrid": {"k_mesh": "2×2×2, shifted off Γ", "spin": "It was run without spin.", "outcome": "Each dopant gives 1 free hole to the host's valence band, or 7.3×10²⁰ cm⁻³.", "undoped_gap_eV": 1.091, "gap_change_eV": -0.16, "conduction_edge": {"shift_eV": 0.052, "weight_kept_percent": 98, "on_the_dopant_percent": 1.3}, "valence_edge": {"shift_eV": 0.211, "weight_kept_percent": 87, "on_the_dopant_percent": 6.6, "split_between": [{"shift_eV": -0.786, "weight_percent": 11}, {"shift_eV": 0.211, "weight_percent": 87}]}, "next_valleys": [{"band": "conduction", "at": "L", "from_the_edge_when_undoped_eV": 0.427, "change_eV": 0.011}], "free_holes": {"with_the_dopant": {"fermi_level_below_the_valence_edge_eV": 0.272, "fermi_level_below_the_conduction_edge_eV": 1.204, "optical_mass_in_electron_masses": 0.32, "unscreened_plasma_energy_eV": 1.78}, "undoped_in_a_uniform_background": {"gap_change_eV": -0.006, "fermi_level_below_the_valence_edge_eV": 0.295, "optical_mass_in_electron_masses": 0.316, "unscreened_plasma_energy_eV": 1.79}, "undoped_with_rigid_bands": {"fermi_level_below_the_valence_edge_eV": 0.291, "optical_mass_in_electron_masses": 0.318, "unscreened_plasma_energy_eV": 1.78, "states_at_the_fermi_level_per_eV_cm3": 4e+21}}, "band_at_the_fermi_surface": {"slope_over_the_undoped_band's": 0.99, "at_each_pair_of_k_points": [1.0, 1.01, 0.99, 0.99], "with_only_the_seven_nearest_put_down_to_the_array": 0.94, "with_the_array's_own_slowing": 0.88, "weight_kept_percent": 77, "on_the_dopant_percent": 8.1, "mostly_in_its_shell": "p", "on_the_replaced_atom_when_undoped_percent": 1.9}, "scattering_potential_for_holes_eV_ang3": 130.0}, "r²SCAN, a meta-GGA": {"k_mesh": "6×6×6, shifted off Γ", "spin": "It was run without spin.", "outcome": "Each dopant gives 1 free hole to the host's valence band, or 7.3×10²⁰ cm⁻³.", "undoped_gap_eV": 0.774, "gap_change_eV": -0.136, "conduction_edge": {"shift_eV": 0.055, "weight_kept_percent": 98, "on_the_dopant_percent": 1.2}, "valence_edge": {"shift_eV": 0.191, "weight_kept_percent": 87, "on_the_dopant_percent": 6.7, "split_between": [{"shift_eV": -0.767, "weight_percent": 11}, {"shift_eV": 0.191, "weight_percent": 87}]}, "next_valleys": [{"band": "conduction", "at": "L", "from_the_edge_when_undoped_eV": 0.421, "change_eV": 0.009}], "free_holes": {"with_the_dopant": {"fermi_level_below_the_valence_edge_eV": 0.274, "fermi_level_below_the_conduction_edge_eV": 0.912, "optical_mass_in_electron_masses": 0.317, "unscreened_plasma_energy_eV": 1.78}, "undoped_in_a_uniform_background": {"gap_change_eV": 0.016, "fermi_level_below_the_valence_edge_eV": 0.295, "optical_mass_in_electron_masses": 0.313, "unscreened_plasma_energy_eV": 1.8}, "undoped_with_rigid_bands": {"fermi_level_below_the_valence_edge_eV": 0.296, "optical_mass_in_electron_masses": 0.312, "unscreened_plasma_energy_eV": 1.8, "states_at_the_fermi_level_per_eV_cm3": 4e+21}, "rigid_bands'_change_with_spin_orbit_coupling": {"fermi_level's_depth_eV": 0.055, "optical_mass_percent": 9}}, "band_at_the_fermi_surface": {"slope_over_the_undoped_band's": 0.98, "at_each_pair_of_k_points": [0.99, 1.0, 0.98, 0.98], "with_only_the_seven_nearest_put_down_to_the_array": 0.94, "with_the_array's_own_slowing": 0.87, "weight_kept_percent": 76, "on_the_dopant_percent": 8.3, "mostly_in_its_shell": "p", "on_the_replaced_atom_when_undoped_percent": 1.9}, "scattering_potential_for_holes_eV_ang3": 130.0}, "TASK, a meta-GGA made for band gaps": {"k_mesh": "6×6×6, shifted off Γ", "spin": "It was run without spin.", "outcome": "Each dopant gives 1 free hole to the host's valence band, or 7.3×10²⁰ cm⁻³.", "undoped_gap_eV": 1.105, "gap_change_eV": -0.152, "conduction_edge": {"shift_eV": 0.057, "weight_kept_percent": 98, "on_the_dopant_percent": 1.2}, "valence_edge": {"shift_eV": 0.209, "weight_kept_percent": 88, "on_the_dopant_percent": 6.9, "split_between": [{"shift_eV": -0.858, "weight_percent": 11}, {"shift_eV": 0.209, "weight_percent": 88}]}, "next_valleys": [{"band": "conduction", "at": "L", "from_the_edge_when_undoped_eV": 0.541, "change_eV": 0.009}], "free_holes": {"with_the_dopant": {"fermi_level_below_the_valence_edge_eV": 0.303, "fermi_level_below_the_conduction_edge_eV": 1.256, "optical_mass_in_electron_masses": 0.294, "unscreened_plasma_energy_eV": 1.85}, "undoped_in_a_uniform_background": {"gap_change_eV": 0.018, "fermi_level_below_the_valence_edge_eV": 0.329, "optical_mass_in_electron_masses": 0.289, "unscreened_plasma_energy_eV": 1.87}, "undoped_with_rigid_bands": {"fermi_level_below_the_valence_edge_eV": 0.329, "optical_mass_in_electron_masses": 0.289, "unscreened_plasma_energy_eV": 1.87, "states_at_the_fermi_level_per_eV_cm3": 3.6e+21}}, "band_at_the_fermi_surface": {"slope_over_the_undoped_band's": 0.98, "at_each_pair_of_k_points": [0.99, 0.99, 0.97, 0.97], "with_only_the_seven_nearest_put_down_to_the_array": 0.93, "with_the_array's_own_slowing": 0.87, "weight_kept_percent": 77, "on_the_dopant_percent": 8.7, "mostly_in_its_shell": "p", "on_the_replaced_atom_when_undoped_percent": 1.9}, "scattering_potential_for_holes_eV_ang3": 140.0}, "LAK, a meta-GGA made for gaps and bonding": {"k_mesh": "6×6×6, shifted off Γ", "spin": "It was run without spin.", "outcome": "Each dopant gives 1 free hole to the host's valence band, or 7.3×10²⁰ cm⁻³.", "undoped_gap_eV": 1.112, "gap_change_eV": -0.156, "conduction_edge": {"shift_eV": 0.056, "weight_kept_percent": 98, "on_the_dopant_percent": 1.2}, "valence_edge": {"shift_eV": 0.211, "weight_kept_percent": 85, "on_the_dopant_percent": 7.5, "split_between": [{"shift_eV": -0.724, "weight_percent": 13}, {"shift_eV": 0.211, "weight_percent": 85}]}, "next_valleys": [{"band": "conduction", "at": "L", "from_the_edge_when_undoped_eV": 0.451, "change_eV": 0.008}], "free_holes": {"with_the_dopant": {"fermi_level_below_the_valence_edge_eV": 0.26, "fermi_level_below_the_conduction_edge_eV": 1.216, "optical_mass_in_electron_masses": 0.337, "unscreened_plasma_energy_eV": 1.73}, "undoped_in_a_uniform_background": {"gap_change_eV": 0.015, "fermi_level_below_the_valence_edge_eV": 0.289, "optical_mass_in_electron_masses": 0.33, "unscreened_plasma_energy_eV": 1.75}, "undoped_with_rigid_bands": {"fermi_level_below_the_valence_edge_eV": 0.289, "optical_mass_in_electron_masses": 0.329, "unscreened_plasma_energy_eV": 1.75, "states_at_the_fermi_level_per_eV_cm3": 4.1e+21}}, "band_at_the_fermi_surface": {"slope_over_the_undoped_band's": 0.97, "at_each_pair_of_k_points": [0.98, 0.99, 0.97, 0.97], "with_only_the_seven_nearest_put_down_to_the_array": 0.92, "with_the_array's_own_slowing": 0.84, "weight_kept_percent": 73, "on_the_dopant_percent": 9.5, "mostly_in_its_shell": "p", "on_the_replaced_atom_when_undoped_percent": 1.8}, "scattering_potential_for_holes_eV_ang3": 140.0}, "agreement": "The methods agree on the number of free carriers. At the undoped lattice the gap narrows in HSE06, r²SCAN, TASK and LAK. Against the rigid bands', the optical mass changes by no more than 8% in HSE06, r²SCAN, TASK and LAK."}, "repeat_in_a_second_code": {"method": "This case was drawn to be run in PBEsol in both VASP and Quantum ESPRESSO 7.5 (PseudoDojo's norm-conserving potentials, at 90 Ry), on the same structure and k-points. That tests the programs and potentials, and not the functional or our unfolding, since both take VASP's weights. Nor are these strains predictions, as the atoms aren't at rest in PBEsol.", "gap_change_eV": {"VASP": -0.119, "Quantum ESPRESSO": -0.121, "difference_percent": -2}, "valence_band's_slope_over_the_undoped_one's": {"VASP": 0.989, "Quantum ESPRESSO": 0.986, "difference_percent": 0}, "scattering_potential_for_holes_eV_ang3": {"VASP": 112, "Quantum ESPRESSO": 113, "difference_percent": 1}, "linear_strain_over_the_dopants'_density_ang3": {"VASP": 3.4, "Quantum ESPRESSO": 3.49, "difference_percent": 3}}, "run_times": ["PBEsol bands of the doped cell in Quantum ESPRESSO (64 atoms): 1,517 s on 32 vCPUs (AMD EPYC).", "PBEsol bands of the undoped cell in Quantum ESPRESSO (64 atoms): 1,341 s on 32 vCPUs (AMD EPYC)."]}